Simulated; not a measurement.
{"formula": "Ti8CrGa2", "space_group": "Immm", "property": "altermagnetism and spin splitting", "method": {"name": "r²SCAN", "program": "dft", "known_error": "Its classing of a given order agreed with a second analysis for all 137 antiferromagnets in our tests, so it is as sure as the calculated order and structure."}, "notes": ["The remaining notes are on the crystal's structure and ground state.", "r²SCAN puts the magnetic metals Cr, Fe and Co too low in energy beside many of their compounds, so one that has been made can seem unstable, most of all where that element is among its competing phases.", "r²SCAN can give a metal moments that are too large, or that the real one lacks, and can choose the wrong order."], "caution": "The crystal's structure or ground state is in some doubt; see the notes after the results.", "values": {"is_altermagnet": false, "largest_spin_moment_within_a_sphere_μB": 1.45}, "structure": {"cell": {"a": 4.6, "b": 6.055, "c": 12.937}, "sites": [["Ti", "4g", 0, 0.264, 0], ["Ti", "4i", 0, 0, 0.1762], ["Ti", "8l", 0, 0.2294, 0.3675], ["Cr", "2b", 0, 0.5, 0.5], ["Ga", "4j", 0.5, 0, 0.3121]], "relaxed_in": "r²SCAN", "starting_structure": "a calculated one from the Alexandria database"}, "ground_state": {"method": "r²SCAN", "program": "dft", "energy_above_hull_meV_per_atom": 65, "magnetic_order": "antiferromagnetic"}, "notes_on_the_results": {"notes": ["In the calculated order, spins are opposed in all of the Cr–Ti2 pairs at 3.24 Å and in half of the Ti2–Ti2 pairs at 4.26 Å. An element's sites are numbered as they come in the structure. The real crystal's pattern can be another.", "It isn't an altermagnet, since a translation takes one spin's atoms to the other's, which makes the two spins' bands the same at every k-point. None of the orders that were searched is one.", "The remaining notes are on the crystal's structure and ground state.", "In its magnetic order, a distortion shifts atoms by up to 0.02 Å, which is averaged out in the structure that is given."]}}